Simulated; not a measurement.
{"what": "The least recoil energy that knocks WF off a surface, as in sputtering and in the ion step of plasma atomic layer etching", "surface": "bare W(110), then modified (added F: 12 in the cell, or 14.2 per nm²)", "kick": "It's given to the group WF, led by its W, with ligands that it shared with its neighbours, along the outward normal. All its atoms get the same velocity, whereas a real collision usually hits one. Of a recoil of the W alone, only 91% would be the motion of the group as a whole, so its threshold could be quite different.", "series": "Other records change the material, its ending, the modifier, its coverage, the kicked atoms or the angle.", "method": "Born–Oppenheimer molecular dynamics in plane-wave PAW DFT, with r²SCAN in VASP, a cutoff of 400 eV and no dipole correction. It has a shifted 2×2 mesh, Gaussian smearing of 0.2 eV, whose free energy it follows, and the PAW files F and W.", "search": "The kicked atoms are given one common velocity, and the rest start still, at 0 K. Velocity Verlet moves them on VASP's forces, with no thermostat and a time step that keeps each move under about 0.1 Å. As bonds stretch, the electrons are solved again from spin-polarised starts, and a lower state is taken. A trial near the threshold then goes back to about where that state became the lower. The energy that it still gains is added to the outward motion of the kicked atoms and their ligands. A trial ends once the leading atom has turned back, or has come clear, with whatever it carries, by 2.5 Å more than the covalent radii's sum and at least 4 Å, or by 0.8 Å less once it's over the whole slab and pulled by under 0.2 eV/Å. One that does neither in 1.6 ps or 700 steps, or that nears the slab's next image, counts as not leaving. One that is clear counts as leaving if it has energy to spare. That is its kinetic energy along the normal, less the binding that remains and the numerical drift of the total energy, of which a hot molecule, or one with atoms that weren't kicked, is charged only its rise's share. The binding comes from the slab and the fragment calculated apart, each neutral and as it stands. Kicks are tried until one that takes it off and one that doesn't lie within 6%. That assumes that a stronger kick never does less, which can fail where the atom runs into others or can take them with it.", "limits": "This is one site and one direction, and counts only the first flight. What leaves is taken to be neutral, and the electrons stay in their lowest state that was found. Their total spin is free to change, which a real flight may be too quick for, and would then cost more. There are no vibrations, which would spread the threshold, and no spin–orbit coupling, which would lower it for a heavy open-shell atom. It isn't the ion energy at which sputtering begins, since an ion passes on only part of its energy, and that has to be turned outwards.", "check_against_measurements": "Three thresholds in r²SCAN were checked against electron-beam damage. A threshold's largest part is the energy to free an atom, which was checked by 24 elements' cohesive energies, without zero-point or spin–orbit terms. In r²SCAN those are a mean of 0.36 eV (6%) off, and the differences between elements 0.51 eV (25%), of which 94% have the right sign. The three thresholds meet the marks that were set beforehand, but those differences miss theirs, of 20%, so a comparison between elemental solids is rough. W's own cohesive energy is 8.06 eV, 9.4% under the measured one (Kittel, 2005). Its bonds to other elements weren't checked.", "slab": "W₆₀F₁₂, over 85 Å². The slab was cut from the bulk crystal, with 5 atomic layers. The lowest 2 are held at the bulk's places. The modified layer is the lowest, in r²SCAN+rVV10 in our DFT code, of those that learned potentials proposed after 24,953 trial structures. A plasma leaves a layer that is less ordered, and often thicker. Its lattice is r²SCAN+rVV10's, from our DFT code. Its free atoms were relaxed in r²SCAN in VASP, to a largest force of 0.03 eV/Å.", "threshold_in_r²SCAN": {"no_threshold": "The search was stopped unfinished, for want of computing time. A kick of 11.02 eV took the W off, as WF₂. The threshold may be much lower."}, "the_kicked_atoms": {"about": "In r²SCAN, before the kick. Bonds are judged by distance, up to 1.25 times the covalent radii's sum, but none is counted between a compound's cations, and only one for an H on a non-metal. Bader's charges scatter by about 0.1 e between like atoms.", "kicked_mass_Da": 202.8, "depth_of_the_W_under_the_highest_atom_Å": 1.82, "bonds_to_the_rest_Å": {"W–W": [2.51, 2.6, 2.66, 2.74, 2.74, 2.99, 3.06, 3.08, 3.09, 3.28], "W–F": [2.16], "F–W": [2.16, 2.46]}, "bonds_within_the_group_Å": {"W–F": [2.08]}, "in_the_way": "Going straight, a kicked W would pass 1.58 Å from F 64. They're 2.16 Å apart at rest, and their covalent radii sum to 2.19. That atom is carried off too.", "Bader_charges_e": {"the_kicked_W": 0.49, "the_whole_group": -0.17, "mean_of_the_atoms_that_hold_it": {"F": -0.66, "W": 0.38}}}, "frozen_removal_energy": {"about": "The energy to take the kicked atoms far away with every atom frozen, theirs and the slab's, as single points on the r²SCAN structure. The slab and the free atoms are each neutral, and each the lowest that a few starting spins led to. The other methods start from r²SCAN's electronic states, and only rVV10 has long-range dispersion. Nothing relaxes, so it's more than a desorption energy.", "eV": {"r²SCAN": 9.21, "r²SCAN+rVV10": 9.74, "PBEsol": 10.33, "RPBE": 7.7}, "the_methods": "agree that it costs energy", "spread_eV": 2.63, "spread_%_of_r²SCAN's": 28.5, "moments_in_r²SCAN_μB": {"free WF": 5, "the slab that is left": 0.0}}, "trials_in_r²SCAN": [{"kick_eV": 11.02, "outcome": "WF₂ leaves", "after_fs": 429, "steps_calculated": 146, "highest_rise_of_the_group's_centre_Å": 5.36, "drift_of_the_total_energy_%_of_the_kick": 0.4}, {"kick_eV": 11.63, "outcome": "WF₂ leaves", "after_fs": 353, "steps_calculated": 153, "highest_rise_of_the_group's_centre_Å": 5.44, "drift_of_the_total_energy_%_of_the_kick": 0.4}, {"kick_eV": 13.2, "outcome": "WF₂ leaves", "after_fs": 274, "steps_calculated": 98, "highest_rise_of_the_group's_centre_Å": 5.53, "drift_of_the_total_energy_%_of_the_kick": 0.3}], "tests_of_the_method": {"The frozen removal energy in r²SCAN on a shifted 4×4 mesh": {"eV": 9.39, "difference_eV": 0.18, "difference_%": 1.9}}, "structure": {"about": "In Å, with atoms counted from 0.", "cell": [[10.485, 0.0, 0.0], [-3.813, 8.088, 0.0], [0.0, 0.0, 24.6]], "symbols": ["W", "W", "W", "W", "W", "W", "W", "W", "W", "W", "W", "W", "W", "W", "W", "W", "W", "W", "W", "W", "W", "W", "W", "W", "W", "W", "W", "W", "W", "W", "W", "W", "W", "W", "W", "W", "W", "W", "W", "W", "W", "W", "W", "W", "W", "W", "W", "W", "W", "W", "W", "W", "W", "W", "W", "W", "W", "W", "W", "W", "F", "F", "F", "F", "F", "F", "F", "F", "F", "F", "F", "F"], "positions": [[-0.477, 4.718, 2.0], [0.0, 7.414, 2.0], [1.43, 0.674, 2.0], [1.906, 3.37, 2.0], [2.383, 6.066, 2.0], [4.289, 2.022, 2.0], [4.766, 4.718, 2.0], [5.242, 7.414, 2.0], [6.672, 0.674, 2.0], [7.149, 3.37, 2.0], [-2.86, 6.066, 2.0], [-0.953, 2.022, 2.0], [0.953, 5.392, 4.235], [5.242, 0.0, 4.235], [2.86, 1.348, 4.235], [3.336, 4.044, 4.235], [3.813, 6.74, 4.235], [5.719, 2.696, 4.235], [6.196, 5.392, 4.235], [0.0, 0.0, 4.235], [8.102, 1.348, 4.235], [-1.906, 4.044, 4.235], [-1.43, 6.74, 4.235], [0.477, 2.696, 4.235], [2.394, 6.055, 6.482], [6.683, 0.663, 6.481], [4.289, 2.032, 6.475], [4.765, 4.728, 6.475], [5.242, 7.424, 6.475], [7.16, 3.359, 6.481], [-2.849, 6.055, 6.482], [1.441, 0.663, 6.482], [-0.954, 2.032, 6.475], [-0.477, 4.728, 6.475], [-0.001, 7.424, 6.475], [1.917, 3.359, 6.482], [3.828, 6.71, 8.763], [8.117, 1.318, 8.763], [5.698, 2.694, 8.673], [6.175, 5.39, 8.673], [-0.021, -0.002, 8.673], [-1.891, 4.014, 8.763], [-1.414, 6.71, 8.763], [2.875, 1.318, 8.763], [0.456, 2.694, 8.673], [0.932, 5.39, 8.673], [5.222, -0.002, 8.673], [3.351, 4.014, 8.763], [5.39, 7.29, 11.034], [-0.805, 1.898, 11.034], [7.11, 3.407, 10.808], [-2.899, 6.103, 10.808], [1.391, 0.711, 10.808], [-0.328, 4.594, 11.034], [0.149, 7.29, 11.034], [4.438, 1.898, 11.034], [1.867, 3.407, 10.808], [2.344, 6.103, 10.808], [6.634, 0.711, 10.808], [4.914, 4.594, 11.034], [9.973, 3.183, 12.623], [0.44, 8.576, 12.623], [8.506, 7.39, 12.277], [7.555, 1.999, 12.277], [8.031, 4.695, 12.277], [4.729, 3.183, 12.624], [3.265, 7.391, 12.277], [2.788, 4.695, 12.277], [2.31, 1.999, 12.278], [5.684, 8.575, 12.624], [-0.036, 5.88, 12.623], [5.206, 5.879, 12.624]], "held_atoms": [0, 1, 2, 3, 4, 5, 6, 7, 8, 9, 10, 11, 12, 13, 14, 15, 16, 17, 18, 19, 20, 21, 22, 23], "kicked_atoms": [50, 63], "direction_of_the_kick": [0, 0, 1], "moves_of_over_0.2_Å_by_the_end_of_the_trial_at_11.02_eV": {"W 48": [-0.02, 0.06, -0.31], "W 49": [-0.2, 0.15, -0.17], "W 50": [-1.0, -0.42, 5.36], "W 51": [0.12, 0.29, -0.07], "W 58": [-0.02, -0.05, -0.23], "W 59": [-0.02, -0.01, -0.3], "F 60": [-1.0, 0.4, -0.33], "F 62": [-0.46, 0.28, 0.14], "F 63": [-1.03, -0.18, 5.28], "F 64": [-2.34, 0.05, 3.77], "F 65": [0.54, 0.01, -0.26], "F 67": [-0.39, 0.07, 0.12], "F 69": [-0.51, 0.25, -0.32], "F 70": [-0.37, 0.03, -0.07], "F 71": [0.36, 0.03, -0.35]}}, "run_times": ["r²SCAN relaxation in VASP (72 atoms): 1,335 s on 32 vCPUs (AMD EPYC).", "single point in VASP (r²SCAN), 7 runs (69 to 72 atoms): 364 to 1,041 s each on 32 vCPUs (AMD EPYC, Intel Xeon).", "single points of a free atom or molecule in VASP, in several spin states (r²SCAN), 4 runs (2 to 3 atoms): 252 to 737 s each on 16 vCPUs (AMD EPYC, Intel Xeon).", "a leg of a r²SCAN trajectory in VASP, 21 runs (72 atoms): 1,886 to 9,442 s each on 32 vCPUs (AMD EPYC, Intel Xeon).", "single points in VASP (r²SCAN, r²SCAN+rVV10, PBEsol, RPBE), 2 runs (70 to 72 atoms): 452 to 655 s each on 32 vCPUs (Intel Xeon).", "single points of a free atom or molecule in VASP, in several spin states (r²SCAN, r²SCAN+rVV10, PBEsol, RPBE) (2 atoms): 362 s on 16 vCPUs (AMD EPYC).", "r²SCAN single point in VASP, with Bader's charges by critic2 (72 atoms): 326 s on 32 vCPUs (AMD EPYC)."]}